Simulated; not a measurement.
{"formula": "Bi2S3", "space_group": "Pnma", "property": "a calculation that gave no result", "of": "an insulator's gap by self-consistent GW, the same whatever the starting functional", "method": {"name": "QSGW, starting from the crystal as relaxed in r²SCAN+rVV10", "program": "our DFT code", "in_general": "Quasiparticle self-consistent GW iterates the levels and orbitals until they reproduce themselves, so it doesn't depend on the starting functional. Its screening lacks the attraction between electrons and holes and is too weak, so its gaps were 0.55 eV wider than measured ones on average over 154 crystals (Großmann and colleagues, 2025). Spin–orbit coupling and phonons, which both narrow gaps, are left out. Our DFT code calculates the first step and VASP the further cycles. Our own scripts extrapolate the first step in plane waves and k-points, add the cycles' change, corrected for their coarse mesh, and interpolate onto denser bands."}, "notes": ["Its times may leave out other runs that it had begun."], "structure": {"cell": {"a": 11.361, "b": 3.987, "c": 11.076}, "sites": [["Bi", "4c", 0.0132, 0.25, 0.1742], ["Bi", "4c", 0.3393, 0.25, 0.9672], ["S", "4c", 0.0491, 0.25, 0.6286], ["S", "4c", 0.2141, 0.25, 0.3067], ["S", "4c", 0.3784, 0.25, 0.5573]], "relaxed_in": "r²SCAN+rVV10", "starting_structure": "a measured one from the Crystallography Open Database"}, "notes_on_the_results": {"notes": ["The GW run didn't finish."]}, "run_times": {"this_calculation": ["Our DFT code, G₀W₀@HSE06 quasiparticle energies with their ground state, unfinished (20 atoms, 4 k-points, 100 eV screening cutoff): 6.7 h on 4 vCPUs (AMD EPYC)."]}}